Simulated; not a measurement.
{"formula": "Sr4NF5", "space_group": "Immm", "property": "band gap under pressure", "method": {"name": "r²SCAN, from cells of slightly less and more volume with the shape and atoms relaxed, at 0 K", "program": "dft", "known_error": "In our tests of r²SCAN on nine mostly stiff crystals without moments, the gap's dE/d ln V was on average 1.0 eV from the measured one and its dE/dP 7 meV per GPa, though a soft crystal's error per GPa can be many times that."}, "notes": ["The remaining notes are on the crystal's structure and ground state.", "The gap of a halide in r²SCAN is typically 25 to 35% too narrow, by our tests."], "values": {"gap_slope_with_pressure_meV_per_GPa": 39.6, "gap_slope_with_log_volume_eV": -2.41, "least_direct_gap_slope_with_log_volume_eV": -2.51, "hydrostatic_bulk_modulus_GPa": 60.9}, "structure": {"cell": {"a": 3.83, "b": 6.911, "c": 13.819}, "sites": [["Sr", "4g", 0, 0.2524, 0], ["Sr", "4i", 0, 0, 0.3065], ["N", "2c", 0.5, 0.5, 0], ["F", "2b", 0, 0.5, 0.5], ["F", "8l", 0, 0.2699, 0.1772]], "relaxed_in": "r²SCAN", "starting_structure": "a calculated one from the Alexandria database"}, "ground_state": {"method": "r²SCAN", "program": "dft", "energy_above_hull_meV_per_atom": 54, "band_gap_eV": 1.91, "magnetic_order": "none"}, "notes_on_the_results": {"notes": ["With 2% less and more volume (steps of 0.02 in ln V), and the shape and atoms relaxed, the pressure changes by +1.29 and −1.15 GPa, which is a bulk modulus of 60.9 GPa. Each 1% of volume changes a by 0.28%, b by 0.39% and c by 0.34%.", "The r²SCAN gap changes by +50 meV when squeezed and by −47 meV when stretched, so dE/d ln V is −2.41 eV and dE/dP is 39.6 meV per GPa.", "The least direct gap changes by +52 meV when squeezed and by −48 meV when stretched, so its dE/d ln V is −2.51 eV and its dE/dP is 41.1 meV per GPa."]}, "run_times": {"this_property": ["r²SCAN relaxation in a fixed cell, 6 runs (10 atoms, 240 k-points): from 7 s (3 steps) to 13 s (4 steps) on 16 vCPUs (AMD EPYC), summing to 58 s.", "r²SCAN single point with band energies, 3 runs (10 atoms, 48 k-points, bands at 47 k-points): 9 s each on 4 vCPUs (AMD EPYC), summing to 27 s.", "Together these used 17 vCPU-minutes."]}}